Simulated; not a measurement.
{"formula": "La4NiO8", "space_group": "Cmmm", "property": "dielectric response", "method": {"name": "r²SCAN+U (U = 2.4 eV on Ni) perturbation theory, at 0 K", "program": "dft", "known_error": "In our tests against measurements, in r²SCAN without a U, electronic permittivities over 5, in transition metals' compounds, were typically 16% too high (12 crystals)."}, "notes": ["In our tests on crystals that have gaps under 1.5 eV and no Pb or Bi, the electronic permittivity was up to 40% off.", "The indices and the reflectance, at normal incidence, hold well below the gap and above the vibrations, and the polarisability is by Clausius and Mossotti's relation. A single permittivity is a mean over directions, and the single index and the reflectance follow from the mean electronic permittivity. The principal indices are listed lowest first, and the birefringence is their spread.", "Tensors have x along a and y in the plane of a and b, and a Born tensor is that of the atom at its site's listed position, with a row for each direction of the field. An element's sites are numbered in the structure's order.", "The listed frequencies are harmonic, at Γ and transverse, with each degenerate set given once, and a negative one is imaginary. Stability away from Γ wasn't calculated.", "The remaining notes are on the crystal's structure and ground state.", "In a compound of low-spin Fe, Co or Ni without moments, the gap in r²SCAN+U can be too wide as well as too narrow."], "structure": {"cell": {"a": 5.307, "b": 12.716, "c": 5.315}, "sites": [["La", "4i", 0, 0.3674, 0], ["La", "4j", 0, 0.1336, 0.5], ["Ni", "2a", 0, 0, 0], ["O", "4i", 0, 0.157, 0], ["O", "4j", 0, 0.3123, 0.5], ["O", "8o", 0.2484, 0, 0.2373]], "relaxed_in": "r²SCAN+U (U = 2.4 eV on Ni)", "starting_structure": "a calculated one from the Alexandria database"}, "values": {"static_permittivity": null, "electronic_permittivity": 5.76, "ionic_permittivity": null, "refractive_index": 2.4, "principal_refractive_indices": [2.297, 2.353, 2.543], "birefringence": 0.245, "reflectance_below_the_gap": 0.17, "electronic_polarisability_Å3_per_formula_unit": 26.3, "static_permittivity_tensor": null, "electronic_permittivity_tensor": [[5.54, 0, 0], [0, 6.47, 0], [0, 0, 5.28]], "born_charges_e": [{"site": "La1", "mean": 4.24, "tensor": [[4.81, 0, 0], [0, 4.43, 0], [0, 0, 3.48]]}, {"site": "La2", "mean": 4.0, "tensor": [[3.23, 0, 0], [0, 4.57, 0], [0, 0, 4.2]]}, {"site": "Ni", "mean": 1.88, "tensor": [[1.99, 0, 0], [0, 2.14, 0], [0, 0, 1.52]]}, {"site": "O1", "mean": -2.36, "tensor": [[-1.94, 0, 0], [0, -3.26, 0], [0, 0, -1.87]]}, {"site": "O2", "mean": -2.73, "tensor": [[-2.55, 0, 0], [0, -3.06, 0], [0, 0, -2.58]]}, {"site": "O3", "mean": -2.05, "tensor": [[-2.27, 0, 0.09], [0, -1.87, 0], [0.22, 0, -2.0]]}], "infrared_active_frequencies_cm-1": [-47, 28, 119, 157, 200, 204, 207, 222, 326, 334, 342, 417, 450, 473, 534, 661, 674], "permittivity_that_each_adds": null, "other_optical_frequencies_cm-1": [-130, 70, 113, 138, 151, 165, 225, 230, 236, 237, 296, 354, 376, 382, 393, 425, 540, 556, 648], "highest_polar_longitudinal_frequency_cm-1": 697}, "ground_state": {"method": "r²SCAN+U", "program": "dft", "energy_above_hull_meV_per_atom": 81, "magnetic_order": "none"}, "notes_on_the_results": {"notes": ["The least direct gap is only 1.11 eV in r²SCAN+U, whose gaps are usually too narrow, so the electronic permittivity and the figures that follow from it may be too large. In our tests r²SCAN's ε∞ was 7% above measurement in GaAs, but 29% in Cu₂O, whose band edge has d states.", "The static permittivity is too unsure to count as a result. A vibration at Γ is imaginary, at 130i cm⁻¹, so in r²SCAN+U the crystal would distort, unless zero-point motion or heat holds it. The ions' response holds only at a minimum. Moving the atoms along the vibration at 130i cm⁻¹ would lower the space group to C2/m. From the electrons and the real vibrations alone, the static permittivity would be 294 along a, 21.6 along b and 12.8 along c, with a mean of 110.", "The lowest optical vibration's kinetic energy is 73% O and 27% La, and the highest one's 64% O and 36% Ni.", "By site, the lowest vibration's kinetic energy is 69% O2 and 27% La1.", "The structure's symmetry forbids piezoelectricity."]}, "run_times": {"this_property": ["r²SCAN+U DFPT Γ-point phonons, permittivity and Born charges with their ground state (13 atoms, 120 k-points, 480-point k-mesh for the field's response in a reduced basis, 800-point k-mesh for the sum of the electric susceptibility): 3.4 min on one H100 GPU."]}}